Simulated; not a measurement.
{"material": "Ni₄B₃ on 6H-SiC(0001)", "family": "contacts to silicon carbide", "design": {"semiconductor": "6H-SiC", "face": "(0001)", "contact": "Ni4B3"}, "name": "Ni₄B₃ on 6H-SiC(0001)", "semiconductor": "6H-SiC", "semiconductor_face": "(0001)", "contact": "Ni4B3", "contact_structure": "relaxed from COD 1510942", "contact_space_group": "C2/c", "spin": "none, so any magnetic order is left out", "terminating_element": null, "segregated_element": null, "method": "Periodic cells of alternating semiconductor and contact, each with two interfaces and its own orientation of the contact, which takes the strain. The learned potential PET-MAD chose each cell's endings and arrangement. Our DFT code then relaxed all but the semiconductor's middle in r²SCAN (PAW, 480 eV). A barrier joins r²SCAN's Fermi level to the bulk's HSE06 band edges through the electrostatic potential in that middle, with spin–orbit coupling in the valence edge. It is the named face's, and the interface energy is the mean of that face's and the opposite one's. The interface energy is against the bulk semiconductor and the strained contact, whose strain energy is the learned potential's, at the chemical potentials given, which are in the middle of any range that is left free, and against the pure element for any added atoms. That with no reservoir has each cell at the potentials that favour it least, of those that the two crystals allow. A relaxation has settled once its forces are under 0.12 eV/Å and the next step promises under 0.03 eV, or once they are under 0.35 eV/Å and two steps have gained under 0.03 eV.", "check_against_measurements": {"summary": "This method failed its comparison with measurements on such contacts. Against 8 published barriers of cleanly laid or reacted contacts on bare 6H-SiC, it was 0.39 eV off (root mean square), and 0.18 eV too high on average. Seven more, on oxygen-covered 3C-SiC, were 0.71 eV too low. Over all 15, the difference between two contacts was 0.51 eV off, which is worse than the 0.41 eV of predicting none, and had the right sign in only 12 of 23 pairs that differ by 0.2 eV or more. Most compounds, and interface energies, are unchecked. The calculated gaps are 0.11 to 0.14 eV under the measured ones in Hara's thesis (Kyoto University). So these values are this method's, and aren't known to be a real contact's.", "properties": {}}, "notes": ["on this polar face the barrier is rough, as the potential's slope in the semiconductor's middle is followed in a straight line to the face", "every interface is clean and at 0 K; the search lets the outer 3 to 4 Å of each crystal mix, which for a reactive metal can take up most or all of the contact, as that may be only 11 Å thick", "the search is short and can miss the lowest arrangement, and the barriers have no image lowering or band bending", "the k-mesh is shifted to leave out the zone's centre, so states at a band's very edge aren't sampled; a negative barrier means that the Fermi level lies in the band, and its size is rough", "VASP supplied the band edges' small steps from the k-mesh to the true extrema, and the spin–orbit shift", "the search could add or remove outer atoms, so the element that meets the contact needn't be the one that usually ends this face"], "electron_barrier_eV": 1.39, "hole_barrier_eV": 1.52, "hse06_band_gap_eV": 2.91, "interface_energy_J_per_m2": 1.63, "interface_energy_with_no_reservoir_J_per_m2": 2.14, "values_are": "means over the cells", "cells_without_a_result": 0, "barrier_standard_error_eV": 0.19, "barrier_standard_error_is": "from the 0.27 eV by which such a contact's cells usually scatter", "chemical_potentials_against_the_elements_eV": {"Si": -0.36, "C": -0.36, "Ni": -0.24, "B": -0.33}, "cells": [{"contact_face": "(110)", "contact_strains_percent": [4.9, 2.1], "area_angstrom2": 65.6, "formula": "C72B39Ni56Si80", "electron_barrier_eV": 1.32, "hole_barrier_eV": 1.58, "interface_energy_J_per_m2": 1.57, "rough_electron_barrier_at_the_opposite_face_eV": 1.24, "k_mesh": [4, 4, 1], "largest_force_eV_per_angstrom": 0.098, "relaxation_settled": true, "thickest_mixed_layer_angstrom": 0.6, "contact_atoms": 95, "contact_atoms_over_3.6_angstrom_from_the_semiconductors": 54, "structure_from_the_learned_potential": {"lattice_angstrom": [[-1.538, 7.993, 0.0], [-7.692, -2.664, 0.0], [-2.586, -0.04, 37.365]], "species": ["B", "B", "B", "B", "Ni", "Ni", "Ni", "Ni", "B", "Ni", "B", "Ni", "Ni", "Ni", "Ni", "Ni", "Ni", "Ni", "Ni", "Ni", "Ni", "B", "Ni", "B", "Si", "Si", "Si", "Si", "Si", "Si", "Si", "B", "C", "C", "C", "C", "C", "C", "C", "C", "Si", "Si", "Si", "Si", "Si", "Si", "Si", "Si", "C", "C", "C", "C", "C", "C", "C", "C", "Si", "Si", "Si", "Si", "Si", "Si", "Si", "Si", "C", "C", "C", "C", "C", "C", "C", "C", "Si", "Si", "Si", "Si", "Si", "Si", "Si", "Si", "C", "C", "C", "C", "C", "C", "C", "C", "Si", "Si", "Si", "Si", "Si", "Si", "Si", "Si", "C", "C", "C", "C", "C", "C", "C", "C", "Si", "Si", "Si", "Si", "Si", "Si", "Si", "Si", "C", "C", "C", "C", "C", "C", "C", "C", "Si", "Si", "Si", "Si", "Si", "Si", "Si", "Si", "C", "C", "C", "C", "C", "C", "C", "C", "Si", "Si", "Si", "Si", "Si", "Si", "Si", "Si", "C", "C", "C", "C", "C", "C", "C", "C", "Si", "Si", "Si", "Si", "Si", "Si", "Si", "Si", "C", "C", "C", "C", "C", "C", "C", "C", "Si", "Si", "Si", "Si", "Si", "Si", "Si", "Si", "Ni", "Ni", "B", "Ni", "Si", "Ni", "Ni", "Ni", "B", "Ni", "Ni", "B", "B", "B", "B", "B", "B", "B", "Ni", "B", "Ni", "Ni", "Ni", "Ni", "B", "B", "Ni", "Ni", "Ni", "Ni", "Ni", "B", "B", "Ni", "Ni", "Ni", "Ni", "Ni", "Ni", "B", "B", "B", "B", "B", "B", "B", "B", "Ni", "Ni", "Ni", "Ni", "Ni", "Ni", "B", "B", "Ni", "Ni", "Ni", "Ni", "B", "B", "Ni", "Ni", "Ni", "Ni", "Ni", "Ni", "B", "B", "B", "B"], "cartesian_positions_angstrom": [[-7.044, -1.019, -15.912], [-3.144, 0.278, -15.882], [-2.027, 3.377, -15.668], [-5.845, 2.072, -15.671], [-4.959, 6.071, -15.563], [-8.827, 4.821, -15.562], [-1.398, 1.325, -15.336], [-5.23, -0.015, -15.367], [-7.145, 5.932, -15.278], [-7.643, 1.056, -15.248], [-3.252, 7.274, -15.199], [-3.773, 2.26, -15.137], [-2.479, 5.32, -14.994], [-6.472, 3.926, -14.941], [-7.101, -0.94, -13.775], [-3.182, -0.009, -13.715], [-1.702, 3.231, -13.61], [-5.867, 1.888, -13.618], [-4.382, 4.376, -13.583], [-6.304, 5.991, -13.456], [-8.177, 2.9, -13.372], [-5.331, -0.073, -13.372], [-2.3, 7.388, -13.345], [-2.492, 5.197, -13.006], [-7.548, 0.938, -12.386], [-1.65, 1.213, -12.399], [-6.27, 3.802, -12.394], [-4.26, 6.237, -12.33], [-8.107, 5.59, -12.215], [-4.327, 1.192, -12.136], [-3.243, 3.274, -12.093], [-1.632, 6.186, -11.847], [-7.66, 0.894, -10.461], [-4.572, 6.23, -10.448], [-6.149, 3.583, -10.44], [-1.56, 0.948, -10.434], [-6.227, -1.859, -10.405], [-4.6, 0.873, -10.326], [-1.545, 6.199, -10.307], [-3.083, 3.541, -10.276], [-4.637, -0.934, -9.849], [-6.145, 1.798, -9.795], [-7.701, -0.881, -9.793], [-1.523, 4.421, -9.751], [-3.077, 7.145, -9.772], [-4.622, 4.463, -9.762], [-7.693, 4.406, -9.706], [-3.072, 1.766, -9.672], [-4.623, -0.908, -7.924], [-6.154, 1.789, -7.896], [-7.695, -0.882, -7.895], [-4.621, 4.453, -7.877], [-1.525, 4.429, -7.864], [-3.083, 7.121, -7.882], [-3.073, 1.768, -7.82], [-7.688, 4.431, -7.841], [-6.15, 0.001, -7.267], [-3.072, 5.333, -7.248], [-4.619, 2.672, -7.233], [-0.002, 0.006, -7.239], [-3.091, -0.016, -7.236], [-6.156, 5.332, -7.232], [-7.688, 2.656, -7.222], [-1.531, 2.661, -7.219], [-6.151, 0.001, -5.363], [-7.69, 2.661, -5.337], [-3.084, -0.008, -5.345], [-4.619, 2.668, -5.344], [-6.154, 5.332, -5.342], [-0.002, 0.003, -5.346], [-1.535, 2.663, -5.334], [-3.075, 5.33, -5.352], [-7.687, -0.887, -4.718], [-1.538, 4.441, -4.716], [-4.619, -0.888, -4.717], [-6.152, 1.774, -4.718], [-7.692, 4.441, -4.718], [-3.078, 7.105, -4.72], [-3.078, 1.774, -4.72], [-4.615, 4.443, -4.718], [-7.692, -0.888, -2.831], [-1.538, 4.441, -2.831], [-4.615, -0.888, -2.831], [-6.153, 1.776, -2.831], [-7.692, 4.441, -2.831], [-3.077, 7.105, -2.831], [-3.077, 1.776, -2.831], [-4.615, 4.441, -2.831], [-1.538, 0.888, -2.204], [-3.077, 3.553, -2.204], [-6.153, -1.776, -2.204], [-7.692, 0.888, -2.204], [-1.538, 6.217, -2.204], [-4.615, 6.217, -2.204], [-4.615, 0.888, -2.204], [-6.153, 3.553, -2.204], [-1.538, 0.888, -0.317], [-3.077, 3.553, -0.317], [-6.153, -1.776, -0.317], [-7.692, 0.888, -0.317], [-1.538, 6.217, -0.317], [-4.615, 6.217, -0.317], [-4.615, 0.888, -0.317], [-6.153, 3.553, -0.317], [-6.153, 0.0, 0.314], [-7.692, 2.664, 0.314], [-3.077, 0.0, 0.314], [-4.615, 2.664, 0.314], [-6.153, 5.329, 0.314], [0.0, 0.0, 0.314], [-1.538, 2.664, 0.314], [-3.077, 5.329, 0.314], [-6.153, 0.0, 2.206], [-7.692, 2.664, 2.206], [-3.077, 0.0, 2.206], [-4.615, 2.664, 2.206], [-6.153, 5.329, 2.206], [0.0, 0.0, 2.206], [-1.538, 2.664, 2.206], [-3.077, 5.329, 2.206], [-1.538, 0.888, 2.831], [-3.077, 3.553, 2.831], [-6.153, -1.776, 2.831], [-7.692, 0.888, 2.831], [-1.538, 6.217, 2.831], [-4.615, 6.217, 2.831], [-4.615, 0.888, 2.831], [-6.153, 3.553, 2.831], [-1.539, 0.886, 4.724], [-3.074, 3.55, 4.721], [-6.152, -1.777, 4.723], [-7.692, 0.886, 4.724], [-1.541, 6.217, 4.721], [-4.609, 6.219, 4.723], [-4.616, 0.892, 4.719], [-6.157, 3.558, 4.72], [-7.694, -0.894, 5.348], [-1.538, 4.442, 5.348], [-4.609, -0.884, 5.338], [-6.156, 1.784, 5.342], [-7.701, 4.44, 5.35], [-3.072, 7.107, 5.359], [-3.078, 1.774, 5.35], [-4.611, 4.439, 5.341], [-4.611, 4.437, 7.224], [-6.159, 1.792, 7.228], [-4.605, -0.882, 7.227], [-1.538, 4.444, 7.238], [-7.712, 4.44, 7.245], [-7.692, -0.896, 7.245], [-3.079, 1.774, 7.247], [-3.067, 7.108, 7.267], [-6.154, 0.017, 7.818], [-6.158, 5.316, 7.82], [-1.54, 2.671, 7.859], [-3.064, 0.002, 7.873], [-4.62, 2.667, 7.875], [-3.078, 5.322, 7.88], [-7.697, 2.665, 7.886], [-9.229, 5.332, 7.917], [-6.17, 5.31, 9.676], [-6.152, 0.027, 9.699], [-1.531, 2.678, 9.743], [-3.084, 5.306, 9.773], [-4.624, 2.675, 9.78], [-3.058, 0.003, 9.784], [-7.7, 2.659, 9.798], [-9.228, 5.328, 9.902], [-4.647, -0.92, 10.213], [-7.682, -0.802, 10.373], [-3.064, 1.817, 10.422], [-6.161, 1.772, 10.436], [-4.658, 4.47, 10.424], [-1.551, 4.437, 10.444], [-7.636, 4.424, 10.465], [-3.076, 7.038, 10.492], [-3.29, -0.226, 11.915], [-7.487, -2.112, 12.194], [-4.942, 4.604, 12.424], [-6.89, 0.433, 12.572], [-5.187, -1.386, 12.566], [-5.486, 2.589, 12.62], [-3.024, 2.03, 12.669], [-1.565, 4.144, 12.726], [-8.846, 3.417, 12.719], [-7.12, 4.4, 12.755], [-3.168, 6.101, 12.81], [-0.986, 2.152, 12.971], [-4.699, 0.818, 13.076], [-7.453, 2.367, 13.252], [-3.634, 3.918, 13.323], [-3.362, -0.068, 13.92], [-7.344, -1.282, 14.018], [-6.139, 1.55, 14.251], [-5.281, 5.673, 14.21], [-2.35, 2.994, 14.292], [-1.435, 7.2, 14.36], [-1.644, 0.968, 14.498], [-5.469, -0.406, 14.588], [-7.99, 0.622, 14.766], [-3.543, 6.893, 14.721], [-7.35, 5.513, 14.744], [-4.131, 1.888, 14.805], [-6.762, 3.461, 14.961], [-2.854, 4.907, 14.957], [-7.224, -1.489, 16.025], [-3.361, -0.196, 16.003], [-8.12, 4.458, 16.189], [-4.273, 5.79, 16.169], [-2.251, 2.795, 16.293], [-6.089, 1.432, 16.292], [-8.48, 2.432, 16.575], [-4.622, 3.758, 16.542], [-2.522, 6.951, 16.578], [-6.346, 5.6, 16.545], [-7.869, 0.405, 16.799], [-4.01, 1.721, 16.805], [-2.877, 4.776, 17.046], [-6.71, 3.43, 17.031], [-6.506, -0.527, 17.691], [-2.651, 0.772, 17.676], [-1.522, 3.809, 17.979], [-5.362, 2.478, 17.972], [-8.355, 5.245, 18.084], [-4.517, 6.558, 18.084], [-0.882, 1.768, 18.194], [-4.722, 0.435, 18.2], [-7.132, 1.424, 18.501], [-3.295, 2.744, 18.495], [-1.243, -0.267, 18.478], [-5.095, -1.59, 18.467], [-2.125, 5.699, 18.709], [-5.977, 4.374, 18.691], [-6.487, -0.659, 19.768], [-2.634, 0.666, 19.743], [-7.361, 5.299, 19.912], [-3.527, 6.619, 19.931], [-1.4, 3.611, 19.993], [-5.276, 2.301, 20.009], [-7.681, 3.267, 20.273], [-3.883, 4.588, 20.213], [-1.758, 7.74, 20.277], [-5.612, 6.466, 20.28], [-7.046, 1.24, 20.541], [-3.232, 2.563, 20.529], [-2.14, 5.578, 20.812], [-5.976, 4.316, 20.812]]}, "structure_relaxed_in_r2scan": {"lattice_angstrom": [[-1.538, 7.993, 0.0], [-7.692, -2.664, 0.0], [-2.598, -0.051, 37.354]], "species": ["B", "B", "B", "B", "Ni", "Ni", "Ni", "Ni", "B", "Ni", "B", "Ni", "Ni", "Ni", "Ni", "Ni", "Ni", "Ni", "Ni", "Ni", "Ni", "B", "Ni", "B", "Si", "Si", "Si", "Si", "Si", "Si", "Si", "B", "C", "C", "C", "C", "C", "C", "C", "C", "Si", "Si", "Si", "Si", "Si", "Si", "Si", "Si", "C", "C", "C", "C", "C", "C", "C", "C", "Si", "Si", "Si", "Si", "Si", "Si", "Si", "Si", "C", "C", "C", "C", "C", "C", "C", "C", "Si", "Si", "Si", "Si", "Si", "Si", "Si", "Si", "C", "C", "C", "C", "C", "C", "C", "C", "Si", "Si", "Si", "Si", "Si", "Si", "Si", "Si", "C", "C", "C", "C", "C", "C", "C", "C", "Si", "Si", "Si", "Si", "Si", "Si", "Si", "Si", "C", "C", "C", "C", "C", "C", "C", "C", "Si", "Si", "Si", "Si", "Si", "Si", "Si", "Si", "C", "C", "C", "C", "C", "C", "C", "C", "Si", "Si", "Si", "Si", "Si", "Si", "Si", "Si", "C", "C", "C", "C", "C", "C", "C", "C", "Si", "Si", "Si", "Si", "Si", "Si", "Si", "Si", "C", "C", "C", "C", "C", "C", "C", "C", "Si", "Si", "Si", "Si", "Si", "Si", "Si", "Si", "Ni", "Ni", "B", "Ni", "Si", "Ni", "Ni", "Ni", "B", "Ni", "Ni", "B", "B", "B", "B", "B", "B", "B", "Ni", "B", "Ni", "Ni", "Ni", "Ni", "B", "B", "Ni", "Ni", "Ni", "Ni", "Ni", "B", "B", "Ni", "Ni", "Ni", "Ni", "Ni", "Ni", "B", "B", "B", "B", "B", "B", "B", "B", "Ni", "Ni", "Ni", "Ni", "Ni", "Ni", "B", "B", "Ni", "Ni", "Ni", "Ni", "B", "B", "Ni", "Ni", "Ni", "Ni", "Ni", "Ni", "B", "B", "B", "B"], "cartesian_positions_angstrom": [[-7.06, -1.007, -15.885], [-3.172, 0.273, -15.852], [-2.026, 3.383, -15.65], [-5.849, 2.079, -15.649], [-5.001, 6.104, -15.559], [-8.854, 4.862, -15.55], [-1.429, 1.324, -15.337], [-5.238, 0.004, -15.348], [-7.155, 5.951, -15.271], [-7.637, 1.032, -15.237], [-3.26, 7.266, -15.195], [-3.78, 2.222, -15.145], [-2.442, 5.337, -15.003], [-6.474, 3.936, -14.938], [-7.111, -0.962, -13.755], [-3.226, -0.034, -13.707], [-1.723, 3.264, -13.604], [-5.845, 1.901, -13.601], [-4.376, 4.358, -13.586], [-6.311, 5.995, -13.442], [-8.166, 2.864, -13.368], [-5.381, -0.063, -13.344], [-2.334, 7.383, -13.357], [-2.471, 5.211, -13.018], [-7.534, 0.894, -12.393], [-1.681, 1.217, -12.399], [-6.262, 3.818, -12.371], [-4.25, 6.215, -12.327], [-8.107, 5.562, -12.198], [-4.315, 1.174, -12.114], [-3.259, 3.25, -12.09], [-1.595, 6.245, -11.867], [-7.654, 0.89, -10.468], [-4.567, 6.23, -10.447], [-6.146, 3.59, -10.428], [-1.558, 0.95, -10.437], [-6.219, -1.857, -10.398], [-4.598, 0.87, -10.314], [-1.542, 6.204, -10.317], [-3.084, 3.54, -10.281], [-4.632, -0.935, -9.843], [-6.144, 1.799, -9.799], [-7.698, -0.883, -9.797], [-1.521, 4.425, -9.766], [-3.071, 7.147, -9.772], [-4.616, 4.463, -9.76], [-7.69, 4.41, -9.696], [-3.069, 1.768, -9.674], [-4.619, -0.911, -7.914], [-6.152, 1.787, -7.894], [-7.694, -0.88, -7.892], [-4.618, 4.454, -7.87], [-1.522, 4.429, -7.871], [-3.079, 7.123, -7.879], [-3.071, 1.769, -7.819], [-7.686, 4.43, -7.832], [-6.148, -0.001, -7.27], [-3.067, 5.334, -7.254], [-4.618, 2.672, -7.238], [0.0, 0.008, -7.242], [-3.088, -0.014, -7.238], [-6.152, 5.33, -7.23], [-7.687, 2.655, -7.227], [-1.529, 2.663, -7.224], [-6.149, 0.001, -5.362], [-7.689, 2.66, -5.338], [-3.082, -0.008, -5.344], [-4.617, 2.668, -5.345], [-6.152, 5.331, -5.339], [-0.0, 0.004, -5.346], [-1.534, 2.663, -5.335], [-3.072, 5.33, -5.353], [-7.687, -0.886, -4.72], [-1.536, 4.44, -4.718], [-4.617, -0.889, -4.718], [-6.151, 1.774, -4.72], [-7.691, 4.44, -4.72], [-3.076, 7.105, -4.722], [-3.077, 1.774, -4.722], [-4.613, 4.443, -4.72], [-7.692, -0.888, -2.831], [-1.538, 4.441, -2.831], [-4.615, -0.888, -2.831], [-6.153, 1.776, -2.831], [-7.692, 4.441, -2.831], [-3.077, 7.105, -2.831], [-3.077, 1.776, -2.831], [-4.615, 4.441, -2.831], [-1.538, 0.888, -2.204], [-3.077, 3.553, -2.204], [-6.153, -1.776, -2.204], [-7.692, 0.888, -2.204], [-1.538, 6.217, -2.204], [-4.615, 6.217, -2.204], [-4.615, 0.888, -2.204], [-6.153, 3.553, -2.204], [-1.538, 0.888, -0.317], [-3.077, 3.553, -0.317], [-6.153, -1.776, -0.317], [-7.692, 0.888, -0.317], [-1.538, 6.217, -0.317], [-4.615, 6.217, -0.317], [-4.615, 0.888, -0.317], [-6.153, 3.553, -0.317], [-6.153, 0.0, 0.314], [-7.692, 2.664, 0.314], [-3.077, 0.0, 0.314], [-4.615, 2.664, 0.314], [-6.153, 5.329, 0.314], [0.0, 0.0, 0.314], [-1.538, 2.664, 0.314], [-3.077, 5.329, 0.314], [-6.153, 0.0, 2.206], [-7.692, 2.664, 2.206], [-3.077, 0.0, 2.206], [-4.615, 2.664, 2.206], [-6.153, 5.329, 2.206], [0.0, 0.0, 2.206], [-1.538, 2.664, 2.206], [-3.077, 5.329, 2.206], [-1.538, 0.888, 2.831], [-3.077, 3.553, 2.831], [-6.153, -1.776, 2.831], [-7.692, 0.888, 2.831], [-1.538, 6.217, 2.831], [-4.615, 6.217, 2.831], [-4.615, 0.888, 2.831], [-6.153, 3.553, 2.831], [-1.537, 0.887, 4.722], [-3.072, 3.549, 4.717], [-6.15, -1.777, 4.719], [-7.689, 0.886, 4.72], [-1.539, 6.216, 4.718], [-4.607, 6.218, 4.719], [-4.614, 0.891, 4.716], [-6.154, 3.557, 4.716], [-7.689, -0.894, 5.348], [-1.535, 4.44, 5.348], [-4.607, -0.885, 5.339], [-6.153, 1.783, 5.344], [-7.698, 4.439, 5.35], [-3.07, 7.107, 5.358], [-3.077, 1.775, 5.352], [-4.609, 4.438, 5.342], [-4.607, 4.436, 7.22], [-6.153, 1.789, 7.227], [-4.601, -0.886, 7.222], [-1.533, 4.442, 7.23], [-7.703, 4.435, 7.24], [-7.686, -0.896, 7.239], [-3.074, 1.772, 7.245], [-3.065, 7.106, 7.259], [-6.146, 0.015, 7.828], [-6.153, 5.315, 7.828], [-1.531, 2.67, 7.861], [-3.061, -0.003, 7.878], [-4.616, 2.667, 7.881], [-3.072, 5.319, 7.877], [-7.693, 2.661, 7.893], [-9.223, 5.329, 7.911], [-6.16, 5.311, 9.681], [-6.139, 0.026, 9.704], [-1.523, 2.673, 9.739], [-3.071, 5.301, 9.756], [-4.614, 2.679, 9.785], [-3.053, -0.001, 9.789], [-7.694, 2.656, 9.796], [-9.22, 5.32, 9.874], [-4.646, -0.926, 10.245], [-7.673, -0.81, 10.371], [-3.052, 1.812, 10.419], [-6.153, 1.778, 10.463], [-4.641, 4.479, 10.423], [-1.542, 4.43, 10.451], [-7.63, 4.423, 10.463], [-3.068, 7.027, 10.491], [-3.284, -0.219, 11.932], [-7.554, -2.104, 12.213], [-4.872, 4.606, 12.42], [-6.892, 0.42, 12.585], [-5.227, -1.371, 12.563], [-5.503, 2.613, 12.656], [-3.026, 2.03, 12.653], [-1.56, 4.16, 12.734], [-8.85, 3.427, 12.719], [-7.139, 4.415, 12.761], [-3.159, 6.098, 12.812], [-1.018, 2.177, 12.996], [-4.726, 0.824, 13.052], [-7.459, 2.378, 13.227], [-3.658, 3.867, 13.354], [-3.394, -0.076, 13.938], [-7.351, -1.296, 14.02], [-6.162, 1.557, 14.257], [-5.298, 5.719, 14.195], [-2.37, 3.004, 14.278], [-1.442, 7.219, 14.359], [-1.654, 0.97, 14.534], [-5.47, -0.384, 14.61], [-7.982, 0.598, 14.763], [-3.542, 6.889, 14.701], [-7.353, 5.521, 14.72], [-4.13, 1.871, 14.791], [-6.775, 3.466, 14.948], [-2.851, 4.913, 14.961], [-7.218, -1.496, 16.031], [-3.363, -0.199, 16.006], [-8.137, 4.46, 16.18], [-4.296, 5.795, 16.158], [-2.252, 2.833, 16.289], [-6.089, 1.48, 16.297], [-8.473, 2.428, 16.576], [-4.618, 3.769, 16.533], [-2.536, 6.932, 16.565], [-6.357, 5.583, 16.534], [-7.868, 0.402, 16.786], [-4.017, 1.728, 16.79], [-2.86, 4.795, 17.027], [-6.693, 3.446, 17.0], [-6.526, -0.544, 17.694], [-2.669, 0.756, 17.687], [-1.527, 3.802, 17.982], [-5.365, 2.476, 17.977], [-8.364, 5.245, 18.089], [-4.518, 6.565, 18.085], [-0.892, 1.767, 18.207], [-4.734, 0.434, 18.2], [-7.135, 1.391, 18.491], [-3.305, 2.71, 18.485], [-1.241, -0.273, 18.471], [-5.094, -1.597, 18.454], [-2.12, 5.706, 18.7], [-5.98, 4.375, 18.679], [-6.487, -0.655, 19.764], [-2.642, 0.664, 19.741], [-7.378, 5.3, 19.909], [-3.542, 6.622, 19.941], [-1.407, 3.636, 19.993], [-5.286, 2.337, 20.012], [-7.69, 3.264, 20.257], [-3.88, 4.581, 20.181], [-1.771, 7.718, 20.28], [-5.636, 6.439, 20.277], [-7.054, 1.244, 20.52], [-3.243, 2.557, 20.524], [-2.115, 5.582, 20.777], [-5.938, 4.333, 20.772]]}}, {"contact_face": "(001)", "contact_strains_percent": [2.7, -6.1], "area_angstrom2": 73.8, "formula": "C72B47Ni70Si81", "electron_barrier_eV": 1.45, "hole_barrier_eV": 1.46, "interface_energy_J_per_m2": 1.7, "rough_electron_barrier_at_the_opposite_face_eV": 0.73, "k_mesh": [4, 4, 1], "largest_force_eV_per_angstrom": 0.044, "relaxation_settled": true, "thickest_mixed_layer_angstrom": 0.0, "contact_atoms": 117, "contact_atoms_over_3.6_angstrom_from_the_semiconductors": 79, "structure_from_the_learned_potential": {"lattice_angstrom": [[-1.538, 7.993, 0.0], [-9.23, 0.0, 0.0], [-1.408, 3.724, 35.435]], "species": ["Ni", "Ni", "Ni", "Ni", "Ni", "B", "B", "B", "B", "B", "B", "Ni", "Ni", "Ni", "Ni", "Ni", "Ni", "B", "B", "B", "Ni", "Ni", "Ni", "Ni", "Ni", "Ni", "Ni", "Ni", "Ni", "Si", "Si", "Si", "Si", "Si", "Si", "Si", "Si", "Si", "C", "C", "C", "C", "C", "C", "C", "C", "C", "Si", "Si", "Si", "Si", "Si", "Si", "Si", "Si", "Si", "C", "C", "C", "C", "C", "C", "C", "C", "C", "Si", "Si", "Si", "Si", "Si", "Si", "Si", "Si", "Si", "C", "C", "C", "C", "C", "C", "C", "C", "C", "Si", "Si", "Si", "Si", "Si", "Si", "Si", "Si", "Si", "C", "C", "C", "C", "C", "C", "C", "C", "C", "Si", "Si", "Si", "Si", "Si", "Si", "Si", "Si", "Si", "C", "C", "C", "C", "C", "C", "C", "C", "C", "Si", "Si", "Si", "Si", "Si", "Si", "Si", "Si", "Si", "C", "C", "C", "C", "C", "C", "C", "C", "C", "Si", "Si", "Si", "Si", "Si", "Si", "Si", "Si", "Si", "C", "C", "C", "C", "C", "C", "C", "C", "C", "Si", "Si", "Si", "Si", "Si", "Si", "Si", "Si", "Si", "C", "C", "C", "C", "C", "C", "C", "C", "C", "Si", "Si", "Si", "Si", "Si", "Si", "Si", "Si", "Si", "Ni", "B", "B", "B", "Ni", "Ni", "Ni", "Ni", "Ni", "Ni", "Ni", "Ni", "B", "Ni", "B", "B", "B", "B", "B", "Ni", "Ni", "Ni", "Ni", "Ni", "B", "B", "B", "B", "Ni", "Ni", "Ni", "Ni", "Ni", "B", "B", "B", "B", "B", "Ni", "Ni", "Ni", "Ni", "Ni", "Ni", "Ni", "Ni", "Ni", "Ni", "B", "B", "B", "B", "B", "Ni", "Ni", "Ni", "Ni", "Ni", "B", "B", "B", "B", "B", "Ni", "Ni", "Ni", "Ni", "Ni", "B", "B", "B", "B", "B", "Ni", "Ni", "Ni", "Ni", "Ni", "Ni", "Ni", "Ni", "Ni", "Ni", "B", "B", "B", "B", "B"], "cartesian_positions_angstrom": [[-2.63, 1.619, -13.538], [-1.741, 6.444, -13.362], [-8.428, 3.234, -13.476], [-6.004, -0.008, -13.416], [-5.078, 4.865, -13.384], [-4.244, 2.852, -13.226], [-3.284, 7.757, -13.311], [-6.72, 6.047, -13.167], [-0.874, 4.398, -13.08], [-7.693, 1.141, -13.123], [-3.611, 6.124, -12.744], [-6.15, 2.425, -12.873], [-8.678, 5.79, -12.915], [-0.41, 1.15, -12.906], [-5.218, 7.389, -12.903], [-2.812, 4.267, -12.671], [-6.858, 4.524, -11.753], [-3.18, 2.345, -11.859], [-8.87, 4.118, -11.731], [-6.642, 0.785, -11.6], [-10.015, 7.927, -11.287], [-1.289, 2.92, -11.227], [-4.771, 3.358, -11.184], [-7.443, 6.873, -11.166], [-1.022, 5.482, -11.04], [-2.128, 0.501, -11.122], [-7.992, 2.364, -11.153], [-4.642, 0.965, -11.116], [-4.694, 5.963, -11.044], [-0.288, 1.415, -9.858], [-5.874, 7.237, -9.735], [-6.148, 2.125, -9.897], [-7.943, 4.794, -9.883], [-2.837, 6.765, -9.866], [-3.111, 2.098, -9.775], [-9.118, 6.875, -9.66], [-1.921, 4.299, -9.519], [-4.268, 4.539, -9.496], [-6.165, 1.818, -7.977], [-6.111, 7.135, -7.884], [-9.286, 1.714, -7.948], [-7.724, 4.461, -7.965], [-3.025, 7.042, -7.904], [-9.208, 7.099, -7.827], [-3.096, 1.801, -7.876], [-1.527, 4.412, -7.724], [-4.623, 4.463, -7.715], [-6.13, 0.038, -7.287], [-7.733, 2.661, -7.354], [-3.023, -0.001, -7.271], [-10.764, 7.967, -7.238], [-6.182, 5.347, -7.249], [-9.223, 5.318, -7.194], [-1.54, 2.628, -7.2], [-4.638, 2.665, -7.211], [-3.061, 5.329, -7.125], [-7.685, 8.01, -5.382], [-7.706, 2.666, -5.414], [-9.225, 5.326, -5.324], [-4.596, 7.992, -5.369], [-4.624, 2.654, -5.335], [-6.176, 5.337, -5.355], [0.004, -0.005, -5.351], [-1.539, 2.645, -5.326], [-3.075, 5.333, -5.278], [-9.22, 7.109, -4.719], [-9.225, 1.771, -4.72], [-1.534, 4.43, -4.697], [-6.151, 7.115, -4.728], [-6.168, 1.781, -4.726], [-7.694, 4.433, -4.718], [-3.07, 7.112, -4.699], [-3.08, 1.767, -4.709], [-4.629, 4.441, -4.708], [-9.23, 7.105, -2.831], [-9.23, 1.776, -2.831], [-1.538, 4.441, -2.831], [-6.153, 7.105, -2.831], [-6.153, 1.776, -2.831], [-7.692, 4.441, -2.831], [-3.077, 7.105, -2.831], [-3.077, 1.776, -2.831], [-4.615, 4.441, -2.831], [-1.538, 6.217, -2.204], [-1.538, 0.888, -2.204], [-3.077, 3.553, -2.204], [-7.692, 6.217, -2.204], [-7.692, 0.888, -2.204], [-9.23, 3.553, -2.204], [-4.615, 6.217, -2.204], [-4.615, 0.888, -2.204], [-6.153, 3.553, -2.204], [-1.538, 6.217, -0.317], [-1.538, 0.888, -0.317], [-3.077, 3.553, -0.317], [-7.692, 6.217, -0.317], [-7.692, 0.888, -0.317], [-9.23, 3.553, -0.317], [-4.615, 6.217, -0.317], [-4.615, 0.888, -0.317], [-6.153, 3.553, -0.317], [-7.692, 7.993, 0.314], [-7.692, 2.664, 0.314], [-9.23, 5.329, 0.314], [-4.615, 7.993, 0.314], [-4.615, 2.664, 0.314], [-6.153, 5.329, 0.314], [0.0, 0.0, 0.314], [-1.538, 2.664, 0.314], [-3.077, 5.329, 0.314], [-7.692, 7.993, 2.206], [-7.692, 2.664, 2.206], [-9.23, 5.329, 2.206], [-4.615, 7.993, 2.206], [-4.615, 2.664, 2.206], [-6.153, 5.329, 2.206], [0.0, 0.0, 2.206], [-1.538, 2.664, 2.206], [-3.077, 5.329, 2.206], [-1.538, 6.217, 2.831], [-1.538, 0.888, 2.831], [-3.077, 3.553, 2.831], [-7.692, 6.217, 2.831], [-7.692, 0.888, 2.831], [-9.23, 3.553, 2.831], [-4.615, 6.217, 2.831], [-4.615, 0.888, 2.831], [-6.153, 3.553, 2.831], [-1.541, 6.221, 4.718], [-1.539, 0.89, 4.725], [-3.078, 3.551, 4.723], [-7.691, 6.219, 4.719], [-7.687, 0.891, 4.72], [-9.228, 3.555, 4.718], [-4.614, 6.213, 4.724], [-4.616, 0.886, 4.719], [-6.152, 3.555, 4.719], [-9.231, 7.107, 5.342], [-9.226, 1.778, 5.347], [-1.539, 4.444, 5.34], [-6.151, 7.102, 5.349], [-6.147, 1.782, 5.349], [-7.689, 4.443, 5.346], [-3.081, 7.107, 5.352], [-3.084, 1.774, 5.353], [-4.616, 4.435, 5.358], [-1.539, 4.444, 7.22], [-9.232, 7.108, 7.226], [-9.221, 1.777, 7.234], [-7.684, 4.446, 7.234], [-6.151, 7.102, 7.238], [-6.138, 1.789, 7.24], [-3.088, 7.107, 7.245], [-3.092, 1.774, 7.247], [-4.619, 4.434, 7.261], [-1.544, 2.662, 7.836], [-6.151, 0.01, 7.842], [-9.226, 5.328, 7.85], [-3.077, 5.325, 7.862], [-1.543, 7.991, 7.864], [-7.676, 2.672, 7.865], [-6.155, 5.334, 7.883], [-4.627, 7.994, 7.888], [-4.612, 2.665, 7.916], [-1.547, 2.658, 9.698], [-6.158, 0.022, 9.712], [-9.225, 5.324, 9.738], [-3.074, 5.316, 9.753], [-1.551, 7.988, 9.764], [-7.665, 2.673, 9.764], [-4.642, 7.988, 9.808], [-6.163, 5.345, 9.806], [-4.611, 2.672, 9.881], [-9.224, 1.79, 10.338], [-1.516, 4.42, 10.346], [-9.223, 7.11, 10.355], [-3.086, 7.093, 10.402], [-7.712, 4.442, 10.442], [-6.206, 7.133, 10.448], [-6.174, 1.747, 10.46], [-4.618, 4.484, 10.47], [-3.011, 1.76, 10.473], [-4.509, 2.476, 12.179], [-8.564, 6.906, 12.283], [-9.487, 2.087, 12.298], [-2.653, 5.316, 12.365], [-6.945, 5.661, 12.429], [-1.137, 4.045, 12.602], [-7.857, 0.794, 12.61], [-3.466, 7.111, 12.638], [-5.44, 0.147, 12.621], [-8.002, 3.422, 12.712], [-4.573, 4.96, 12.752], [-2.2, 1.797, 12.816], [-6.382, 2.066, 12.793], [-10.413, 6.575, 12.95], [-5.433, 6.854, 12.933], [-3.063, 3.628, 13.0], [-8.819, 5.251, 13.032], [-0.602, 0.469, 13.071], [-5.126, 1.656, 14.046], [-6.01, 3.566, 14.102], [-3.576, 0.378, 14.197], [-9.394, 2.024, 14.312], [-8.426, 6.819, 14.309], [-2.681, 5.146, 14.385], [-7.612, 4.772, 14.355], [-8.552, 0.054, 14.496], [-4.277, 6.442, 14.512], [-1.83, 3.208, 14.524], [-3.743, 2.88, 14.839], [-6.982, 1.334, 14.844], [-6.156, 6.087, 14.834], [-9.537, 4.531, 14.884], [-2.786, 7.749, 14.918], [-3.189, 6.096, 16.043], [-4.149, 1.234, 15.94], [-9.019, 7.683, 16.004], [-6.562, 4.408, 15.908], [-0.733, 2.882, 16.032], [-1.261, 6.402, 16.462], [-2.207, 1.606, 16.447], [-7.111, 7.978, 16.496], [-4.651, 4.797, 16.4], [-8.033, 3.182, 16.438], [-2.294, 4.134, 16.578], [-4.767, 7.351, 16.495], [-8.121, 5.732, 16.488], [-5.669, 2.564, 16.497], [-9.05, 0.956, 16.516], [-9.59, 4.49, 16.974], [-2.846, 7.714, 16.989], [-6.227, 6.082, 16.939], [-3.773, 2.866, 16.924], [-7.128, 1.304, 16.945], [-3.238, 6.038, 18.077], [-4.161, 1.224, 18.082], [-9.081, 7.634, 18.086], [-6.634, 4.42, 18.043], [-0.775, 2.823, 18.11], [-1.773, 7.387, 18.506], [-2.697, 2.566, 18.488], [-6.074, 0.966, 18.511], [-5.166, 5.757, 18.442], [-8.543, 4.176, 18.513], [-10.172, 5.366, 18.712], [-1.882, 0.566, 18.751], [-6.777, 6.944, 18.733], [-4.341, 3.758, 18.657], [-7.71, 2.163, 18.701], [-4.014, 5.39, 19.827], [-4.907, 0.556, 19.902], [-9.826, 6.971, 19.881], [-7.39, 3.767, 19.886], [-1.531, 2.161, 19.925], [-2.433, 4.038, 20.203], [-4.874, 7.252, 20.325], [-8.282, 5.624, 20.254], [-5.809, 2.441, 20.226], [-9.189, 0.84, 20.245], [-2.53, 6.639, 20.415], [-3.46, 1.827, 20.455], [-6.828, 0.249, 20.446], [-5.946, 5.051, 20.388], [-9.32, 3.429, 20.479], [-10.192, 5.324, 20.801], [-1.853, 0.507, 20.884], [-6.817, 6.919, 20.835], [-4.386, 3.758, 20.713], [-7.727, 2.128, 20.786]]}, "structure_relaxed_in_r2scan": {"lattice_angstrom": [[-1.538, 7.993, 0.0], [-9.23, 0.0, 0.0], [-1.409, 3.804, 35.455]], "species": ["Ni", "Ni", "Ni", "Ni", "Ni", "B", "B", "B", "B", "B", "B", "Ni", "Ni", "Ni", "Ni", "Ni", "Ni", "B", "B", "B", "Ni", "Ni", "Ni", "Ni", "Ni", "Ni", "Ni", "Ni", "Ni", "Si", "Si", "Si", "Si", "Si", "Si", "Si", "Si", "Si", "C", "C", "C", "C", "C", "C", "C", "C", "C", "Si", "Si", "Si", "Si", "Si", "Si", "Si", "Si", "Si", "C", "C", "C", "C", "C", "C", "C", "C", "C", "Si", "Si", "Si", "Si", "Si", "Si", "Si", "Si", "Si", "C", "C", "C", "C", "C", "C", "C", "C", "C", "Si", "Si", "Si", "Si", "Si", "Si", "Si", "Si", "Si", "C", "C", "C", "C", "C", "C", "C", "C", "C", "Si", "Si", "Si", "Si", "Si", "Si", "Si", "Si", "Si", "C", "C", "C", "C", "C", "C", "C", "C", "C", "Si", "Si", "Si", "Si", "Si", "Si", "Si", "Si", "Si", "C", "C", "C", "C", "C", "C", "C", "C", "C", "Si", "Si", "Si", "Si", "Si", "Si", "Si", "Si", "Si", "C", "C", "C", "C", "C", "C", "C", "C", "C", "Si", "Si", "Si", "Si", "Si", "Si", "Si", "Si", "Si", "C", "C", "C", "C", "C", "C", "C", "C", "C", "Si", "Si", "Si", "Si", "Si", "Si", "Si", "Si", "Si", "Ni", "B", "B", "B", "Ni", "Ni", "Ni", "Ni", "Ni", "Ni", "Ni", "Ni", "B", "Ni", "B", "B", "B", "B", "B", "Ni", "Ni", "Ni", "Ni", "Ni", "B", "B", "B", "B", "Ni", "Ni", "Ni", "Ni", "Ni", "B", "B", "B", "B", "B", "Ni", "Ni", "Ni", "Ni", "Ni", "Ni", "Ni", "Ni", "Ni", "Ni", "B", "B", "B", "B", "B", "Ni", "Ni", "Ni", "Ni", "Ni", "B", "B", "B", "B", "B", "Ni", "Ni", "Ni", "Ni", "Ni", "B", "B", "B", "B", "B", "Ni", "Ni", "Ni", "Ni", "Ni", "Ni", "Ni", "Ni", "Ni", "Ni", "B", "B", "B", "B", "B"], "cartesian_positions_angstrom": [[-2.664, 1.579, -13.547], [-1.758, 6.428, -13.362], [-8.452, 3.215, -13.485], [-6.008, -0.018, -13.44], [-5.073, 4.826, -13.4], [-4.243, 2.854, -13.199], [-3.296, 7.736, -13.286], [-6.72, 6.024, -13.165], [-0.865, 4.418, -13.063], [-7.702, 1.135, -13.133], [-3.629, 6.11, -12.717], [-6.149, 2.407, -12.859], [-8.685, 5.813, -12.913], [-0.425, 1.14, -12.898], [-5.234, 7.358, -12.899], [-2.808, 4.257, -12.668], [-6.877, 4.485, -11.77], [-3.15, 2.333, -11.86], [-8.867, 4.121, -11.746], [-6.674, 0.741, -11.623], [-10.095, 7.943, -11.226], [-1.294, 2.937, -11.189], [-4.741, 3.315, -11.159], [-7.418, 6.848, -11.151], [-1.031, 5.5, -11.034], [-2.13, 0.508, -11.104], [-8.0, 2.348, -11.156], [-4.659, 0.946, -11.141], [-4.754, 5.934, -11.044], [-0.281, 1.456, -9.826], [-5.86, 7.25, -9.735], [-6.158, 2.112, -9.906], [-7.934, 4.789, -9.892], [-2.873, 6.746, -9.863], [-3.123, 2.107, -9.772], [-9.109, 6.878, -9.675], [-1.936, 4.326, -9.514], [-4.276, 4.539, -9.492], [-6.164, 1.819, -7.982], [-6.099, 7.146, -7.886], [-9.288, 1.723, -7.933], [-7.714, 4.469, -7.976], [-3.02, 7.045, -7.909], [-9.198, 7.098, -7.838], [-3.095, 1.814, -7.878], [-1.526, 4.42, -7.722], [-4.618, 4.465, -7.71], [-6.125, 0.041, -7.294], [-7.727, 2.667, -7.356], [-3.016, 0.008, -7.271], [-10.758, 7.968, -7.245], [-6.172, 5.353, -7.254], [-9.216, 5.323, -7.205], [-1.543, 2.64, -7.197], [-4.64, 2.67, -7.214], [-3.06, 5.333, -7.124], [-7.682, 8.012, -5.381], [-7.703, 2.67, -5.41], [-9.221, 5.329, -5.328], [-4.593, 7.994, -5.366], [-4.623, 2.658, -5.333], [-6.174, 5.341, -5.356], [0.008, -0.005, -5.351], [-1.539, 2.649, -5.321], [-3.072, 5.337, -5.275], [-9.218, 7.111, -4.722], [-9.223, 1.772, -4.722], [-1.531, 4.436, -4.7], [-6.15, 7.116, -4.731], [-6.166, 1.782, -4.729], [-7.694, 4.437, -4.721], [-3.066, 7.114, -4.7], [-3.078, 1.769, -4.71], [-4.627, 4.445, -4.711], [-9.23, 7.105, -2.831], [-9.23, 1.776, -2.831], [-1.538, 4.441, -2.831], [-6.153, 7.105, -2.831], [-6.153, 1.776, -2.831], [-7.692, 4.441, -2.831], [-3.077, 7.105, -2.831], [-3.077, 1.776, -2.831], [-4.615, 4.441, -2.831], [-1.538, 6.217, -2.204], [-1.538, 0.888, -2.204], [-3.077, 3.553, -2.204], [-7.692, 6.217, -2.204], [-7.692, 0.888, -2.204], [-9.23, 3.553, -2.204], [-4.615, 6.217, -2.204], [-4.615, 0.888, -2.204], [-6.153, 3.553, -2.204], [-1.538, 6.217, -0.317], [-1.538, 0.888, -0.317], [-3.077, 3.553, -0.317], [-7.692, 6.217, -0.317], [-7.692, 0.888, -0.317], [-9.23, 3.553, -0.317], [-4.615, 6.217, -0.317], [-4.615, 0.888, -0.317], [-6.153, 3.553, -0.317], [-7.692, 7.993, 0.314], [-7.692, 2.664, 0.314], [-9.23, 5.329, 0.314], [-4.615, 7.993, 0.314], [-4.615, 2.664, 0.314], [-6.153, 5.329, 0.314], [0.0, 0.0, 0.314], [-1.538, 2.664, 0.314], [-3.077, 5.329, 0.314], [-7.692, 7.993, 2.206], [-7.692, 2.664, 2.206], [-9.23, 5.329, 2.206], [-4.615, 7.993, 2.206], [-4.615, 2.664, 2.206], [-6.153, 5.329, 2.206], [0.0, 0.0, 2.206], [-1.538, 2.664, 2.206], [-3.077, 5.329, 2.206], [-1.538, 6.217, 2.831], [-1.538, 0.888, 2.831], [-3.077, 3.553, 2.831], [-7.692, 6.217, 2.831], [-7.692, 0.888, 2.831], [-9.23, 3.553, 2.831], [-4.615, 6.217, 2.831], [-4.615, 0.888, 2.831], [-6.153, 3.553, 2.831], [-1.54, 6.22, 4.713], [-1.538, 0.891, 4.72], [-3.077, 3.55, 4.716], [-7.69, 6.218, 4.715], [-7.688, 0.89, 4.716], [-9.226, 3.553, 4.714], [-4.613, 6.215, 4.717], [-4.615, 0.886, 4.714], [-6.151, 3.554, 4.712], [-9.23, 7.107, 5.341], [-9.224, 1.778, 5.349], [-1.536, 4.442, 5.335], [-6.15, 7.104, 5.345], [-6.148, 1.782, 5.344], [-7.687, 4.441, 5.344], [-3.079, 7.108, 5.349], [-3.081, 1.774, 5.348], [-4.614, 4.437, 5.349], [-1.534, 4.442, 7.208], [-9.229, 7.107, 7.223], [-9.221, 1.779, 7.238], [-7.682, 4.441, 7.228], [-6.15, 7.105, 7.231], [-6.144, 1.786, 7.231], [-3.084, 7.109, 7.238], [-3.085, 1.77, 7.238], [-4.614, 4.436, 7.241], [-1.546, 2.665, 7.839], [-6.147, 0.011, 7.844], [-9.222, 5.324, 7.847], [-3.068, 5.326, 7.849], [-1.54, 7.989, 7.867], [-7.675, 2.673, 7.875], [-6.152, 5.334, 7.87], [-4.625, 7.993, 7.892], [-4.611, 2.663, 7.89], [-1.55, 2.667, 9.704], [-6.152, 0.026, 9.713], [-9.216, 5.325, 9.726], [-3.063, 5.323, 9.731], [-1.543, 7.988, 9.762], [-7.664, 2.678, 9.782], [-4.636, 7.993, 9.813], [-6.148, 5.345, 9.776], [-4.605, 2.676, 9.827], [-9.236, 1.793, 10.341], [-1.509, 4.431, 10.348], [-9.21, 7.106, 10.341], [-3.081, 7.093, 10.413], [-7.692, 4.462, 10.454], [-6.198, 7.126, 10.454], [-6.154, 1.761, 10.464], [-4.606, 4.479, 10.428], [-3.033, 1.774, 10.474], [-4.487, 2.445, 12.31], [-8.599, 6.907, 12.267], [-9.464, 2.052, 12.286], [-2.648, 5.311, 12.348], [-6.981, 5.674, 12.465], [-1.14, 4.037, 12.599], [-7.858, 0.768, 12.694], [-3.479, 7.098, 12.648], [-5.418, 0.134, 12.615], [-8.007, 3.425, 12.773], [-4.573, 4.943, 12.685], [-2.184, 1.794, 12.819], [-6.377, 2.036, 12.792], [-10.431, 6.564, 13.013], [-5.442, 6.816, 12.954], [-3.052, 3.638, 12.993], [-8.841, 5.254, 13.014], [-0.602, 0.454, 13.08], [-5.173, 1.616, 14.122], [-6.0, 3.58, 14.09], [-3.573, 0.389, 14.186], [-9.42, 2.039, 14.304], [-8.429, 6.834, 14.305], [-2.709, 5.161, 14.378], [-7.62, 4.783, 14.358], [-8.567, 0.052, 14.531], [-4.298, 6.469, 14.49], [-1.845, 3.235, 14.513], [-3.755, 2.876, 14.844], [-7.012, 1.355, 14.886], [-6.168, 6.081, 14.85], [-9.535, 4.544, 14.885], [-2.801, 7.755, 14.935], [-3.192, 6.092, 16.046], [-4.15, 1.217, 15.947], [-9.021, 7.66, 16.02], [-6.57, 4.377, 15.909], [-0.734, 2.872, 16.033], [-1.281, 6.396, 16.513], [-2.224, 1.607, 16.478], [-7.124, 7.973, 16.528], [-4.666, 4.806, 16.406], [-8.053, 3.181, 16.48], [-2.294, 4.126, 16.546], [-4.77, 7.356, 16.483], [-8.121, 5.728, 16.481], [-5.668, 2.562, 16.486], [-9.052, 0.95, 16.504], [-9.604, 4.497, 16.975], [-2.857, 7.724, 16.999], [-6.238, 6.095, 16.948], [-3.782, 2.876, 16.925], [-7.134, 1.31, 16.952], [-3.243, 6.024, 18.078], [-4.165, 1.225, 18.096], [-9.083, 7.632, 18.094], [-6.641, 4.41, 18.034], [-0.784, 2.814, 18.108], [-1.768, 7.351, 18.505], [-2.694, 2.546, 18.499], [-6.07, 0.947, 18.517], [-5.167, 5.723, 18.438], [-8.54, 4.147, 18.504], [-10.155, 5.343, 18.731], [-1.87, 0.552, 18.766], [-6.768, 6.938, 18.753], [-4.34, 3.747, 18.658], [-7.706, 2.147, 18.725], [-4.011, 5.402, 19.838], [-4.901, 0.57, 19.927], [-9.825, 6.977, 19.896], [-7.389, 3.781, 19.899], [-1.528, 2.167, 19.943], [-2.441, 4.061, 20.234], [-4.878, 7.281, 20.376], [-8.284, 5.644, 20.301], [-5.805, 2.457, 20.252], [-9.192, 0.852, 20.297], [-2.523, 6.646, 20.39], [-3.448, 1.838, 20.457], [-6.817, 0.253, 20.431], [-5.935, 5.056, 20.345], [-9.314, 3.436, 20.455], [-10.196, 5.336, 20.825], [-1.846, 0.528, 20.911], [-6.812, 6.925, 20.865], [-4.376, 3.771, 20.732], [-7.714, 2.148, 20.811]]}}], "notes_on_the_results": {"notes": ["the search could add or remove atoms at the chemical potentials given, as if from a reservoir, and the interface energy includes what that gained; had the two crystals been their only source, with pure elements left over, the same cells would give 2.14 J/m², or less if those elements reacted in turn"]}, "run_times": ["structure search with the learned potential PET-MAD, 3 runs (228 to 270 atoms): 1,326 to 1,818 s each on 16 vCPUs (AMD EPYC, Intel Xeon).", "r²SCAN relaxation in our DFT code, 2 runs (247 to 270 atoms): 180 to 338 s each on 16 vCPUs (AMD EPYC).", "r²SCAN single point in our DFT code (247 atoms): 2,097 s on 16 vCPUs (AMD EPYC).", "r²SCAN single point in our DFT code (270 atoms): 619 s on 16 vCPUs (Intel Xeon)."]}